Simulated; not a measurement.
{"formula": "C12H6N2O4Pb", "space_group": "Pmn2_1", "property": "band gap under pressure", "method": {"name": "r²SCAN+rVV10, from cells of slightly less and more volume with the shape and atoms relaxed, at 0 K", "program": "dft", "known_error": "In our tests of r²SCAN on nine mostly stiff crystals without moments, the gap's dE/d ln V was on average 1.0 eV from the measured one and its dE/dP 7 meV per GPa, though a soft crystal's error per GPa can be many times that."}, "notes": ["The slopes leave out spin–orbit coupling, which can change them.", "The remaining notes are on the crystal's structure and ground state.", "The gap in r²SCAN+rVV10 is typically 20 to 30% too narrow, by our tests."], "caution": "The crystal's structure or ground state is in some doubt; see the notes after the results.", "structure": {"cell": {"a": 14.695, "b": 3.862, "c": 9.051}, "sites": [["Pb", "2a", 0, 0.3403, -0.0239], ["C", "4b", 0.0501, 0.1659, 0.3469], ["C", "4b", 0.0999, 1.03, 0.4644], ["C", "4b", 0.164, 0.6849, 0.8513], ["C", "4b", 0.181, 0.3622, 0.2344], ["C", "4b", 0.1933, 0.0681, 0.4646], ["C", "4b", 0.2358, 0.2419, 0.3492], ["O", "4b", 0.1196, 0.805, 0.9626], ["O", "4b", 0.1298, 0.501, 0.7532], ["N", "4b", 0.0912, 0.3227, 0.2318], ["H", "4b", 0.0676, 0.9009, 0.5565], ["H", "4b", 0.2108, 0.5017, 0.1426], ["H", "4b", 0.2332, -0.0284, 0.5559]], "relaxed_in": "r²SCAN+rVV10", "starting_structure": "a measured one from the Crystallography Open Database"}, "values": {"gap_slope_with_pressure_meV_per_GPa": -52.7, "gap_slope_with_log_volume_eV": 1.13, "least_direct_gap_slope_with_log_volume_eV": 1.13, "hydrostatic_bulk_modulus_GPa": 21.4}, "ground_state": {"method": "r²SCAN+rVV10", "program": "dft", "energy_above_hull_meV_per_atom": 209, "band_gap_eV": 2.25, "band_gap_with_spin_orbit_eV": 2.23, "magnetic_order": "none"}, "notes_on_the_results": {"notes": ["With 2% less and more volume (steps of 0.02 in ln V), and the shape and atoms relaxed, the pressure changes by +0.46 and −0.39 GPa, which is a bulk modulus of 21.4 GPa. Each 1% of volume changes a by −0.10%, b by 0.83% and c by 0.27%.", "The r²SCAN+rVV10 gap changes by −21 meV when squeezed and by +24 meV when stretched, so dE/d ln V is 1.13 eV and dE/dP is −52.7 meV per GPa.", "The gap stays direct, so the least direct gap has nearly the same slope.", "The remaining notes are on the crystal's structure and ground state.", "The crystal's relaxation moved far from the starting structure.", "Its volume ends 12% smaller and its cell's c ends 11% shorter than in the measured structure from which it began, which is beyond the usual error."]}, "run_times": {"this_property": ["r²SCAN+rVV10 relaxation in a fixed cell, 6 runs (50 atoms, 84 k-points): from 24 s (1 step) to 83 s (8 steps) on 16 vCPUs (AMD EPYC), summing to 5.4 min.", "r²SCAN+rVV10 single point with band energies, 3 runs (50 atoms, 20 k-points): from 16 s (bands at 27 k-points) to 24 s (bands at 46 k-points) on 16 vCPUs (AMD EPYC), summing to 62 s.", "Together these used 1.7 vCPU-hours."]}}